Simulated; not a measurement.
{"formula": "Mg4ZnO5", "space_group": "C2/m", "property": "point defect", "of": {"defect": "F on O's site", "site": ["O", "4i", 0.3974, 0, 0.1022]}, "method": {"name": "HSE06 supercell at one k-point, with the atoms held where r²SCAN left them after a search in PBEsol, and corrected for its size", "program": "VASP 6.6.1, with our DFT code for the band gap and the permittivities, and pydefect 0.10.1 for the correction", "known_error": "Twenty donors' levels were 0.13 eV from measured ones on average, but the eight deeper than 0.1 eV were 0.3 off and the worst 1.2."}, "notes": ["Only the nearest neighbours are listed, so longer bonds may be left out.", "The remaining notes are on the crystal's structure and ground state.", "The gap in r²SCAN is typically 20 to 30% too narrow, by our tests."], "caution": "Some of these results are doubtful; see the notes after them.", "structure": {"cell": {"a": 9.89, "b": 2.984, "c": 7.304, "beta": 119.53}, "sites": [["Mg", "4i", 0.2017, 0, 0.7996], ["Mg", "4i", 0.4016, 0, 0.602], ["Zn", "2a", 0, 0, 0], ["O", "2c", 0, 0, 0.5], ["O", "4i", 0.2013, 0, 0.303], ["O", "4i", 0.3974, 0, 0.1022]], "relaxed_in": "r²SCAN", "starting_structure": "a calculated one from the Alexandria database"}, "values": {"host_band_gap_eV": 5.4, "stable_charges": null, "transition_levels": [{"charges": "+1/-1", "above_valence_band_eV": null, "below_conduction_band_eV": null}]}, "ground_state": {"method": "r²SCAN", "program": "our DFT code", "energy_above_hull_meV_per_atom": 18, "magnetic_order": "none"}, "notes_on_the_results": {"notes": ["Charges from +1 to −1 were calculated, in a supercell of 100 atoms whose images lie 9.9 Å apart. There, at one mean-value k-point, away from Γ, VASP relaxed 13 defect structures with PBEsol, and then, with r²SCAN, the best at each charge that the defect held. A relaxation stops, often at its first step in the second functional, once it is predicted to gain under 4 meV more in the first or 8 meV in the second, and that gain is counted. One that runs out of steps may have up to 50 meV left. The size correction (after Kumagai and Oba) uses a static permittivity of 11.5 to 12.3 by axis. Of three sites it is on the one that is lowest at a charge of +1, by 0.10 and 0.10 eV in PBEsol. Its other charges were started only there, and on another site its levels may differ.", "VASP then ran HSE06 on two of the defect's structures and on the perfect cell, with the atoms held. Those are the states that were stable in r²SCAN or might become so, and the hybrid hasn't tested any other charge. The valence-band top is the perfect cell's highest level, moved by r²SCAN's step from its k-point to the true top, and the gap of 5.4 eV is HSE06's by our DFT code.", "As the Fermi level rises through the gap, the defect's charge seems to go from +1 to −1. (+1/−1) isn't settled: at a charge of 0, the search for a trapped electron found only one that has at most a quarter of its orbital on any one atom, and whose depth this method can't give. Such a carrier can still be a small polaron that one atom shares with its neighbours. By r²SCAN or r²SCAN+rVV10, with the self-interaction taken out, most that we examined had over two thirds of their orbital on seven atoms. Whatever that state's energy, the charges +1 and −1 cross 5.22 eV above the valence-band top and 0.17 eV below the conduction-band bottom, so the donor level is at least that deep. The charge of −1 may not be stable at all, since the state at a charge of 0 may lie lower.", "Counting from the valence-band top, the study from r²SCAN's energies, in the same gap, has (+1/−1) unsettled at 5.24 eV.", "At a charge of +1, it has 4 Mg at 2.10 to 2.19 Å and 2 Zn at 2.38 Å, where O had 4 Mg at 2.10 Å and 2 Zn at 2.14 Å. At a charge of −1, it has 4 Mg at 1.87 to 2.30 Å, where O had 4 Mg at 2.10 Å and 2 Zn at 2.14 Å (of which 2 Zn are now 2.55 Å away), and lies 0.6 Å off the site.", "HSE06 often makes so wide a gap too narrow, by a few tenths of an eV or, in the widest, by over 2 eV, so levels may lie further from one edge or both than is given, and one just inside the true gap may be missed."]}, "run_times": {"this_property": ["Our DFT code, r²SCAN single point (10 atoms, 108 k-points): 5 s on 4 vCPUs (Intel Xeon 6975P-C).", "Our DFT code, HSE06 single point with band energies (10 atoms, 81 k-points, bands at 4 k-points): 25 s on 16 vCPUs (AMD EPYC).", "Our DFT code, r²SCAN single point with band energies (10 atoms, 225 k-points, bands at 4 k-points): 6 s on 4 vCPUs (AMD EPYC 9R45).", "Our DFT code, r²SCAN DFPT Γ-point phonons, permittivity and Born charges with their ground state (10 atoms, 108 k-points, further k-points of its own for the field's response): 68 s on 4 vCPUs (Intel Xeon Platinum 8488C).", "pydefect, finite-size charge corrections, 18 runs: 2 to 5 s each on 4 vCPUs (AMD EPYC), summing to 50 s.", "Its runs, timed or not, include those on the perfect crystal, and the semilocal search for the defect's structures."]}}